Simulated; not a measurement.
{"formula": "LuNiC2", "space_group": "Amm2", "property": "relaxed structure and ground state", "method": {"name": "r²SCAN", "program": "dft", "in_general": "The crystal is relaxed with density functional theory in a plane-wave PAW code, using r²SCAN, a meta-GGA functional, with spin. DFT starts from a learned potential's guess (PET-MAD or PET-OMat) where that lies near the starting structure, and from the starting structure too where the guess goes far. A few collinear magnetic orders are tried wherever a moment survives, and the relaxation keeps the starting symmetry unless such an order lowers it. All this is at 0 K, for perfectly ordered crystals, without zero-point energy, spin–orbit coupling, a Hubbard U or long-range dispersion forces."}, "values": {"volume_Å3_per_atom": 11.42, "density_g_per_cm3": 9.37, "formation_energy_eV_per_atom": -0.414, "cohesive_energy_eV_per_atom": 6.47, "band_gap_eV": 0.0, "magnetic_order": "none"}, "structure": {"cell": {"a": 3.462, "b": 4.456, "c": 5.921}, "sites": [["Lu", "2a", 0, 0, 0], ["Ni", "2b", 0.5, 0, 0.3908], ["C", "4e", 0.5, 0.154, 0.7003]], "relaxed_in": "r²SCAN", "starting_structure": "a calculated one from the Materials Project", "before_relaxation": {"space_group": "Amm2", "cell": {"a": 3.448, "b": 4.457, "c": 5.914}, "sites": [["Lu", "2a", 0, 0, 0], ["Ni", "2b", 0.5, 0, 0.3907], ["C", "4e", 0.5, 0.1541, 0.7007]]}}, "notes_on_the_results": {"notes": ["Relaxed LuNiC₂: space group Amm2, 4 atoms in the primitive cell, 11.42 Å³ per atom, 9.37 g/cm³", "Neighbours: Lu has 8 C (4 at 2.57 and 4 at 2.60 Å) and 6 Ni at 2.89 Å. Ni has 4 C (2 at 1.91 and 2 at 1.96 Å) and 6 Lu at 2.89 Å. C has 1 C at 1.37 Å, 2 Ni at 1.91 and 1.96 Å and 4 Lu (2 at 2.57 and 2 at 2.60 Å). The shortest Lu–Lu distance is 3.46 Å and Ni–Ni 3.46 Å.", "Formation energy: −0.414 eV per atom, from hcp Lu (space group P6_3/mmc, ferromagnetic in r²SCAN, unlike the real metal; the moments lower it by about 25 meV per atom), ferromagnetic fcc Ni (space group Fm-3m) and graphite (space group P6_3/mmc).", "Magnetism: no moments. No lower state came from starting with parallel spins.", "Band gap (r²SCAN): none, so it is a metal. The density of states at the Fermi level, averaged over about 0.1 eV, is 0.22 per eV per atom."]}, "run_times": {"this_calculation": ["r²SCAN single point, 4 runs (4 atoms): from 7 s (192 k-points, spin-polarised) to 12 s (640 k-points, spin-polarised, light settings) on 4 vCPUs (AMD EPYC), summing to 37 s.", "r²SCAN relaxation (4 atoms, 900 k-points, 6 steps): 19 s on 4 vCPUs (AMD EPYC).", "r²SCAN relaxation (4 atoms, 4,500 k-points, 5 steps): 17 s on 16 vCPUs (AMD EPYC).", "r²SCAN single point with band energies (4 atoms, 972 k-points, bands at 726 k-points): 20 s on 4 vCPUs (AMD EPYC).", "Together these used 9.6 vCPU-minutes."]}}